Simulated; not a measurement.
{"step": "BO* → B* + O*", "face": "Ru(10-15)", "about": "Part of a survey of atoms and small clusters of C, B, Si and P, some with N or O, which a precursor or co-reactant might leave in the thermal atomic layer deposition of Ru on itself. The slab was cut from the crystal at rev-vdW-DF2's lattice (a = 2.711, c = 4.276 Å), and is 7.2 Å thick, with its lowest 50% of atoms held. It has narrow (0001) terraces, between steps of both close-packed sorts. In rev-vdW-DF2's tests of this slab with Cl, CO and an adatom, a finer k-mesh than the energies' moved an energy of adsorption by up to 0.01 eV (0.6%), a wider cell (where the site was the same) by 0.01 eV (0.6%), and more held layers by 0.13 eV (7.0%), where the percentages are of those energies' mean size.", "method": "Plane-wave PAW DFT in our DFT code. rev-vdW-DF2 made the structures and vibrations, from starts that learned potentials proposed, and r²SCAN+rVV10, optB88-vdW and RPBE are single points on those structures. optB88-vdW is close kin to rev-vdW-DF2, so their agreement shows little, and RPBE has no dispersion, so it binds large fragments too weakly. A star marks what is adsorbed. Each fragment is alone in its cell on a clean face, where a film that grows is crowded and rough. Energies are electronic, with no zero-point energy unless they say so. The slab is Ru80, with its lowest 40 atoms held, in a cell of 1.35 nm² by 22.5 Å, with a dipole correction. Its k-mesh is 2×2 shifted for structures and 3×3 for energies, which are extrapolated from a Gaussian smearing of 0.2 eV. Each energy had a search for lower electronic states. rev-vdW-DF2's also tested for a magnet, and the other methods have spin only where it found one. Wavenumbers are with the slab held still, so by the reduced mass the stretch of a bond to one of its atoms is too low, by up to about half where that atom is much the lighter. Reactants and products are each at their lowest found, and apart, from runs that aren't among those timed here. Atoms count as bonded within 1.22 times the sum of their covalent radii plus 0.1 Å, and hollows of different stacking aren't told apart.", "search": "The learned potential PET-MAD began 18 scans and 40 guesses with the bonds half made, and refined the lowest, which it also tried at 24 other places. Another learned potential climbed from 32 copies of the lowest tops. DFT tried 3 of the lowest paths, and a lower one may exist. Moves between sites and conformers are taken to be faster than the step. One calculator jumped between all these structures, which is the likely cause of any warning on its trajectory's energy.", "known_errors": ["Against 15 barriers of small molecules on Ru, Rh, Ir and NiAl, derived from measurements (three are those of functionals that match molecular beams, one of them RPBE), the mean absolute error was 0.41 eV (46% of the mean size) in rev-vdW-DF2, 0.50 (55%) in r²SCAN+rVV10, 0.35 (39%) in optB88-vdW and 0.16 (18%) in RPBE. On average rev-vdW-DF2 put the 7 from the gas 0.56 eV (77%) too low, the 5 splittings on the surface 0.29 eV (31%) too low and the 3 recombinations 0.28 eV (22%) too high. In rev-vdW-DF2, 29 differences between them of over 0.2 eV (0.87 on average) were 58% off, and 86% had the right sign. So rev-vdW-DF2 missed our pass mark (0.2 eV and 25%, with differences under 50% off and 85% right in sign). RPBE met it. Trends between faces are barely tested. No measured case had a halogen, a precursor or a large ligand, or was on Mo or a silicide.", "No measured case had B, Si, P, a bare cluster or a C–C scission, and the error in an energy of formation grows with each atom.", "A random 162 steps were searched again on PET-MAD alone, about three times as hard and from another seed. In rev-vdW-DF2 its top was over 0.1 eV lower (about 14% of a typical barrier) in 24, and that much higher in 11. Only 10 of the lower ones were converged saddles that lead to the products, and those were at most 0.5 eV lower.", "As a test of the program alone, VASP made r²SCAN+rVV10 single points on the same structures for 1099 steps of smaller fragments without spin. Its barriers differed from our DFT code's by a mean 0.004 eV (0.6% of their mean size), and by at most 0.03."], "outcome": "The top is a saddle that was converged on DFT's forces, with a negative curvature along its mode. DFT relaxations from its two sides gave the structures before and after it. Those could stop at 0.05 eV/Å, so either may be a shelf and no true minimum.", "top_above_the_reactants_eV": {"rev-vdW-DF2": 1.62, "r²SCAN+rVV10": 1.67, "optB88-vdW": 1.65, "RPBE": 1.62, "range": "0.05 eV, 3% of their mean size (0.05 eV without RPBE)"}, "reaction_energy_eV": {"rev-vdW-DF2": 0.47, "r²SCAN+rVV10": 0.38, "optB88-vdW": 0.54, "RPBE": 0.42, "range": "0.16 eV, 35% of their mean size (0.16 eV without RPBE)", "signs": "agree"}, "rates": {"about": "By transition-state theory, at kT/h over the highest in free energy of the top and the two sides, with no tunnelling, diffusion or count of equivalent paths. Where two fragments meet, a constant is per site, and is to be multiplied by both coverages. The adsorbate's atoms vibrate harmonically on a rigid slab, with imaginary modes and those under 50 cm⁻¹ raised to that, which understates the entropy of what is loosely bound.", "°C": [200, 300, 400], "forward": {"rev-vdW-DF2_zero_point_change_to_the_top_eV": -0.03, "rev-vdW-DF2_prefactor_over_the_top_at_300_°C_per_s": "2.9e+12", "log10_rate_constant_per_s": {"rev-vdW-DF2": [-4.5, -1.5, 0.5], "r²SCAN+rVV10": [-5.0, -1.9, 0.2], "optB88-vdW": [-4.8, -1.8, 0.4], "RPBE": [-4.5, -1.5, 0.6], "range": [0.5, 0.4, 0.4], "range_without_RPBE": [0.5, 0.4, 0.3]}}, "backward": {"rev-vdW-DF2_zero_point_change_to_the_top_eV": -0.02, "rev-vdW-DF2_prefactor_over_the_top_at_300_°C_per_s": "5.4e+12", "log10_rate_constant_per_s": {"rev-vdW-DF2": [0.6, 2.8, 4.3], "r²SCAN+rVV10": [-0.8, 1.6, 3.3], "optB88-vdW": [1.2, 3.3, 4.7], "RPBE": [0.2, 2.4, 3.9], "range": [2.0, 1.7, 1.4], "range_without_RPBE": [2.0, 1.7, 1.4]}}}, "in_rev-vdW-DF2": {"apart": {"BO*": "B to 3 Ru; O to 2 Ru", "B*": "B to 4 Ru", "O*": "O to 2 Ru"}, "along_the_path": {"before": {"eV_against_the_top_on_the_structures_mesh": -1.59, "parting_B1–O2_Å": 1.35, "bonded": "B to 3 Ru; O to 2 Ru"}, "top": {"eV_against_the_top_on_the_structures_mesh": 0.0, "parting_B1–O2_Å": 2.32, "bonded": "B to 3 Ru; O to 2 Ru"}, "after": {"eV_against_the_top_on_the_structures_mesh": -0.09, "parting_B1–O2_Å": 2.97, "bonded": "B to 3 Ru; O to 2 Ru"}}, "at_the_top": {"bonds_to_the_slab_Å": {"B1–Ru(s)": [2.03, 2.03, 2.07], "O2–Ru(s)": [1.93, 1.94]}, "bader_charge_e": -0.72, "bader_charges_e": {"B1": 0.12, "O2": -0.84}, "work_function_eV": {"clean": 4.87, "with_it": 5.07}, "d_band_centre_of_the_bonded_atoms_when_clean_eV": -1.45, "largest_move_of_a_slab_atom_Å": 0.11, "wavenumbers_cm-1": "204i 336 343 439 490 547", "structure_Å": "B1 0.00 0.00 -0.08; O2 1.96 0.21 1.15; Ru(s) 0.17 1.46 -1.48; Ru(s) 0.48 -1.39 -1.48; Ru(s) -1.98 -0.21 -0.66; Ru(s) 2.41 1.66 -0.05; Ru(s) 2.71 -1.11 -0.05"}}, "run_times": ["a search for a fragment's poses with the learned potential PET-MAD (82 atoms): 142 s on 16 vCPUs (Intel Xeon).", "a search for a step's saddles with the learned potential PET-MAD (82 atoms): 504 s on 16 vCPUs (Intel Xeon).", "rev-vdW-DF2 search for a saddle and its ends in our DFT code, with the learned potential PET-MAD choosing the steps (82 atoms): 1,105 s on 16 vCPUs (Intel Xeon).", "rev-vdW-DF2 relaxation of a slab in our DFT code (80 atoms): 45 s on 16 vCPUs (AMD EPYC).", "rev-vdW-DF2 single point on a slab in our DFT code, with a search for lower electronic states, 3 runs (80 to 82 atoms): 29 to 496 s each on 16 vCPUs (AMD EPYC, Intel Xeon).", "r²SCAN+rVV10 single point on a slab in our DFT code, with a search for lower electronic states, 2 runs (80 to 82 atoms): 156 to 177 s each on 16 vCPUs (AMD EPYC).", "optB88-vdW single point on a slab in our DFT code, with a search for lower electronic states, 2 runs (80 to 82 atoms): 54 to 183 s each on 16 vCPUs (AMD EPYC, Intel Xeon).", "RPBE single point on a slab in our DFT code, with a search for lower electronic states, 2 runs (80 to 82 atoms): 37 to 42 s each on 16 vCPUs (AMD EPYC).", "searches for saddles and their ends with a learned potential, and not DFT (82 atoms): 14 s on one shared H100.", "rev-vdW-DF2 force constants of an adsorbate by finite differences in our DFT code (82 atoms): 288 s on 16 vCPUs (AMD EPYC)."]}